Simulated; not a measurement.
{"material": "amorphous SiO₂/largely crystalline HfO₂ with an oxide layer of 50% In and 50% Nb", "family": "dipole layers between amorphous silica and largely crystalline hafnia", "design": {"dopant": "Nb", "codopant": "In", "share": 50}, "added_cations_1e14_per_cm2": {"In": 3.63, "Nb": 3.63}, "method": "Learned potentials made this structure. NEP89 quenched the two films, and PET-MAD relaxed them, and then, with every mass set to 25 u, melted the middle of the stack at 5000 K, held it at 3200 K for 4.5 ps, cooled it to 1400 K in 9 ps and then to 100 K, and relaxed it. r²SCAN at 500 eV (PAW, Γ point, dipole correction) then relaxed it for up to 12 steps, towards 0.12 eV/Å. Atoms tagged 0 stayed where the potentials put them, and those tagged 2 moved as one body. The undoped stacks' and crystalline oxides' values were calculated beforehand in the DFT code, with the same PAW files. A threshold shift is the vacuum step of a blank, which is the same stack with a layer of HfO₂, less this stack's.", "check_against_measurements": "This method missed its check: for six elements, differences between mean shifts were 0.32 V off, where 0.25 was allowed and predicting no change gives 0.44. That supports a large change's direction, and not its size. The other quantities are unchecked. No measured shift was compared for In. No measured shift was compared for Nb.", "limits": "There is no silicon channel, gate metal or fixed charge, and the layer was put at the interface by hand. The potentials have no explicit long-range electrostatics. PET-MAD's energies favour large dipoles more than r²SCAN's do, so it probably exaggerates differences between layers. The slab's free faces can set its gap. The melt's height is fixed by an assumed volume for each oxide, which the added thickness mostly repeats.", "note": "This is one small glass. Its step scatters from glass to glass by 0.6 to 1.2 V, depending on the layer, so only the mean of many is a prediction. A state's shares are as the DFT code divides it among the atoms, and another division would give other shares.", "zero_of_the_shifts": "The blank only adds HfO₂ to HfO₂, which should shift nothing, yet its vacuum step lies 0.26 ± 0.05 V from that of the stack with no layer, for an unknown cause. So the zero of these shifts is unsure by about that much, and those from the blank were mostly more negative than the measured ones. This layer's mean shift is negative from the blank and positive from the stack with no layer, so the calculation doesn't show which way it moves a threshold.", "threshold_shift_of_all_cells_V": {"mean": -0.036, "standard_error": 0.068, "cells": 126, "mean_from_the_stack_with_no_layer": 0.229}, "r2SCAN": {"vacuum_step_hafnia_less_silica_eV": -1.908, "slab_gap_eV": 3.277, "highest_filled_state_shares": {"O": 0.95, "Si": 0.02, "Hf": 0.01, "Nb": 0.01, "In": 0.01}, "lowest_empty_state_shares": {"O": 0.36, "Si": 0.01, "Hf": 0.03, "Nb": 0.56, "In": 0.04}, "threshold_shift_V": 0.48, "largest_force_left_eV_per_angstrom": 0.567, "dopants": {"In": {"effective_coordination_number": 4.48, "oxygen_bond_angstrom": 2.084, "share_of_its_oxygens_on_Si": 0.29, "share_of_its_oxygens_on_Hf": 0.47}, "Nb": {"effective_coordination_number": 4.83, "oxygen_bond_angstrom": 1.926, "share_of_its_oxygens_on_Si": 0.33, "share_of_its_oxygens_on_Hf": 0.52}}, "Si_O_Si_bridges": 42, "oxygens_on_one_Si": 12, "O_O_bonds": 0}, "structure_from_the_learned_potentials": {"cell_angstrom": [10.5, 10.5, 30.0], "elements": "O Si Si Si O O O Si O O O Si Si O Si O Si Si Si O Si O O Si O O O Si Si O O O O O Si O O Si O O Si O O O O Si O O Si O O O O Si O Si O O O Si Si O O Si O O O O O O O O O O O O O O O Hf O O O Hf O O O Hf O O Hf O Hf O O O O Hf O O O Hf O O Hf O O Hf Hf Hf O O O Hf O Hf O O O O O Hf Hf Hf Hf O O O Hf Hf O O Hf O O O Hf Hf Hf O Hf O O O O O O O O Nb O O Nb O O Nb O Nb O O O O In O In In In O", "tags": "001111000001101110010001101001100011101001111100110101001111100011011110122121111112121212212111211222211221211221212212121221111222122211212221111111111111111111111111", "positions_angstrom": [[3.377, 3.662, 6.16], [4.443, 4.417, 7.144], [7.039, 6.412, 9.358], [0.123, 3.205, 14.055], [8.593, 8.185, 12.734], [3.726, 8.467, 13.495], [4.053, 10.207, 8.608], [3.452, 9.07, 7.606], [10.32, 10.194, 5.973], [0.429, 7.787, 7.257], [9.6, 4.135, 7.471], [3.569, 6.903, 13.212], [3.327, 10.025, 13.292], [0.727, 4.237, 5.516], [5.72, 0.963, 14.432], [5.836, 2.045, 15.581], [0.93, 7.381, 11.631], [1.226, 7.245, 8.605], [0.24, 4.218, 8.59], [6.523, 1.766, 18.639], [5.361, 7.169, 7.088], [0.87, 9.965, 8.428], [9.397, 2.346, 5.483], [9.688, 9.333, 13.017], [0.57, 1.193, 10.42], [4.699, 8.564, 6.702], [5.035, 2.279, 10.529], [9.644, 3.925, 5.884], [10.428, 0.563, 9.103], [2.325, 6.748, 12.155], [8.987, 0.0, 9.639], [4.219, 6.012, 7.021], [7.773, 5.666, 8.116], [6.551, 6.678, 6.096], [0.864, 2.687, 10.949], [3.497, 0.005, 11.801], [10.408, 3.684, 10.062], [0.819, 9.331, 6.928], [1.456, 3.105, 14.947], [2.749, 7.837, 8.443], [1.814, 3.294, 6.363], [8.116, 7.038, 10.387], [0.545, 2.933, 12.491], [9.808, 4.555, 14.329], [5.818, 1.462, 12.906], [5.41, 5.178, 11.67], [6.019, 4.172, 6.751], [0.948, 5.666, 8.701], [8.088, 0.328, 10.949], [6.746, 9.95, 10.875], [9.992, 1.498, 7.85], [0.583, 8.744, 12.445], [1.41, 1.772, 5.952], [3.838, 3.414, 10.149], [2.364, 9.515, 6.477], [7.235, 5.285, 6.606], [3.361, 6.114, 14.612], [2.407, 2.822, 10.487], [0.861, 7.8, 10.077], [6.234, 2.439, 11.712], [8.662, 6.793, 11.912], [4.112, 3.984, 8.668], [5.928, 7.349, 8.616], [10.37, 1.303, 6.269], [6.203, 5.413, 10.293], [7.608, 1.922, 11.04], [1.483, 3.366, 7.961], [9.051, 0.123, 12.263], [1.904, 10.415, 13.915], [7.886, 5.793, 12.902], [3.972, 4.601, 11.214], [8.346, 4.826, 5.49], [5.007, 6.436, 12.574], [3.354, 5.338, 22.7], [10.352, 0.087, 22.697], [7.498, 7.252, 18.57], [6.852, 7.865, 22.51], [2.27, 1.254, 16.962], [4.808, 9.063, 20.028], [3.373, 7.685, 20.349], [5.186, 6.741, 20.859], [1.522, 1.442, 20.842], [9.608, 9.353, 19.309], [10.354, 3.864, 24.086], [10.402, 6.837, 18.817], [8.602, 2.57, 24.457], [8.591, 6.916, 20.839], [1.603, 1.201, 22.979], [5.259, 1.386, 20.895], [5.102, 7.823, 24.465], [3.354, 3.863, 24.082], [8.525, 1.54, 20.673], [5.105, 1.2, 22.979], [3.08, 6.586, 18.728], [4.917, 3.856, 20.336], [7.076, 9.882, 19.74], [3.352, 2.612, 22.496], [8.523, 0.564, 18.789], [4.398, 4.015, 16.655], [1.607, 5.01, 24.516], [3.353, 0.085, 22.694], [8.603, 6.456, 22.997], [1.602, 2.57, 24.45], [8.509, 4.126, 20.757], [1.553, 5.215, 19.056], [8.603, 10.267, 24.513], [10.354, 5.34, 22.704], [6.737, 7.975, 20.348], [10.352, 9.12, 24.092], [10.339, 2.844, 20.405], [1.807, 9.07, 20.032], [5.103, 2.569, 24.451], [10.346, 2.615, 22.498], [9.775, 8.216, 17.354], [5.104, 5.009, 24.515], [0.074, 8.068, 20.457], [10.344, 7.867, 22.51], [8.6, 7.824, 24.472], [7.06, 0.039, 14.645], [6.852, 2.613, 22.497], [9.79, 9.655, 14.632], [8.602, 1.203, 22.982], [6.248, 3.427, 16.939], [5.105, 6.452, 22.993], [6.854, 3.862, 24.085], [1.582, 4.01, 20.734], [3.563, 0.983, 19.131], [8.3, 9.554, 16.984], [6.692, 3.007, 20.395], [3.353, 9.118, 24.089], [6.855, 5.338, 22.702], [1.604, 10.265, 24.51], [8.602, 5.457, 19.259], [5.102, 10.265, 24.511], [1.6, 7.824, 24.464], [8.605, 5.011, 24.517], [2.56, 3.224, 16.584], [3.292, 2.707, 20.386], [6.853, 9.118, 24.091], [9.564, 6.761, 16.033], [1.603, 6.453, 22.993], [6.854, 0.085, 22.697], [3.351, 7.863, 22.508], [10.209, 4.296, 18.862], [5.402, 9.87, 17.452], [2.494, 3.401, 18.608], [7.096, 4.287, 18.632], [1.572, 6.631, 20.857], [6.187, 3.912, 12.336], [3.424, 6.474, 16.536], [4.333, 0.154, 14.489], [10.321, 1.514, 18.847], [5.276, 0.208, 19.095], [7.391, 4.53, 15.793], [9.574, 1.949, 14.466], [8.331, 5.825, 14.835], [10.219, 6.322, 11.843], [8.692, 0.586, 15.382], [5.172, 6.648, 16.982], [1.904, 5.192, 16.948], [0.722, 9.508, 17.226], [2.936, 8.199, 16.382], [1.526, 0.332, 18.848], [8.458, 1.563, 16.935], [2.173, 10.054, 15.847], [4.873, 10.427, 10.373], [6.508, 8.22, 16.787], [7.164, 7.245, 15.134]]}, "structure_after_r2SCAN": {"cell_angstrom": [10.5, 10.5, 30.0], "elements": "O Si Si Si O O O Si O O O Si Si O Si O Si Si Si O Si O O Si O O O Si Si O O O O O Si O O Si O O Si O O O O Si O O Si O O O O Si O Si O O O Si Si O O Si O O O O O O O O O O O O O O O Hf O O O Hf O O O Hf O O Hf O Hf O O O O Hf O O O Hf O O Hf O O Hf Hf Hf O O O Hf O Hf O O O O O Hf Hf Hf Hf O O O Hf Hf O O Hf O O O Hf Hf Hf O Hf O O O O O O O O Nb O O Nb O O Nb O Nb O O O O In O In In In O", "tags": "001111000001101110010001101001100011101001111100110101001111100011011110122121111112121212212111211222211221211221212212121221111222122211212221111111111111111111111111", "positions_angstrom": [[3.377, 3.662, 6.16], [4.443, 4.417, 7.144], [7.044, 6.419, 9.358], [-0.016, 3.117, 14.048], [8.536, 8.146, 12.756], [3.652, 8.366, 13.732], [4.053, 10.207, 8.608], [3.452, 9.07, 7.606], [10.32, 10.194, 5.973], [0.429, 7.787, 7.257], [9.6, 4.135, 7.471], [3.494, 6.849, 13.222], [3.365, 9.934, 13.402], [0.727, 4.237, 5.516], [5.915, 0.677, 14.126], [6.561, 1.74, 15.192], [0.895, 7.422, 11.62], [1.226, 7.245, 8.605], [0.24, 4.218, 8.59], [6.265, 1.553, 18.632], [5.361, 7.169, 7.088], [0.87, 9.965, 8.428], [9.397, 2.346, 5.483], [9.589, 9.339, 12.997], [0.558, 1.195, 10.419], [4.699, 8.564, 6.702], [4.984, 2.265, 10.465], [9.644, 3.925, 5.884], [10.428, 0.563, 9.103], [2.328, 6.821, 12.071], [8.999, -0.049, 9.584], [4.219, 6.012, 7.021], [7.773, 5.666, 8.116], [6.551, 6.678, 6.096], [0.816, 2.69, 10.958], [3.562, -0.301, 11.852], [10.382, 3.686, 10.056], [0.819, 9.331, 6.928], [1.314, 2.949, 14.923], [2.749, 7.837, 8.443], [1.814, 3.294, 6.363], [8.139, 7.041, 10.37], [0.406, 2.877, 12.487], [9.689, 4.483, 14.315], [5.834, 1.3, 12.665], [5.426, 5.164, 11.7], [6.019, 4.172, 6.751], [0.948, 5.666, 8.701], [8.066, 0.302, 10.852], [6.753, 9.892, 10.785], [9.992, 1.498, 7.85], [0.521, 8.753, 12.49], [1.41, 1.772, 5.952], [3.803, 3.429, 10.144], [2.364, 9.515, 6.477], [7.235, 5.285, 6.606], [3.099, 5.949, 14.526], [2.37, 2.865, 10.542], [0.808, 7.82, 10.062], [6.232, 2.41, 11.578], [8.641, 6.77, 11.902], [4.112, 3.984, 8.668], [5.928, 7.349, 8.616], [10.37, 1.303, 6.269], [6.23, 5.431, 10.33], [7.602, 1.905, 10.892], [1.483, 3.366, 7.961], [9.004, 0.105, 12.183], [1.972, 10.511, 13.895], [7.817, 5.743, 12.818], [3.989, 4.614, 11.197], [8.346, 4.826, 5.49], [4.965, 6.374, 12.662], [3.018, 5.171, 22.639], [10.017, -0.08, 22.636], [7.252, 7.153, 18.422], [6.517, 7.698, 22.449], [1.839, 0.988, 16.876], [4.444, 8.83, 19.801], [3.022, 7.497, 20.271], [4.848, 6.585, 20.791], [1.225, 1.277, 20.8], [9.168, 9.145, 19.378], [10.018, 3.697, 24.025], [10.055, 6.644, 18.756], [8.266, 2.403, 24.396], [8.228, 6.699, 20.769], [1.268, 1.034, 22.919], [4.906, 1.218, 20.824], [4.767, 7.656, 24.404], [3.018, 3.695, 24.022], [8.194, 1.358, 20.668], [4.77, 1.032, 22.919], [2.642, 6.505, 18.612], [4.618, 3.706, 20.324], [6.699, 9.712, 19.743], [3.016, 2.444, 22.435], [8.197, 0.392, 18.818], [4.429, 3.045, 16.498], [1.272, 4.843, 24.456], [3.018, -0.083, 22.633], [8.268, 6.289, 22.936], [1.267, 2.403, 24.39], [8.212, 3.948, 20.692], [1.266, 4.994, 18.92], [8.268, 10.1, 24.453], [10.019, 5.173, 22.643], [6.419, 7.78, 20.252], [10.017, 8.952, 24.031], [10.044, 2.68, 20.36], [1.454, 8.894, 20.002], [4.768, 2.402, 24.391], [10.01, 2.448, 22.438], [9.265, 8.047, 17.39], [4.768, 4.842, 24.454], [-0.25, 7.86, 20.405], [10.009, 7.7, 22.45], [8.265, 7.657, 24.411], [7.129, -0.396, 14.296], [6.516, 2.446, 22.436], [9.695, 9.74, 14.603], [8.267, 1.036, 22.921], [6.359, 3.007, 16.854], [4.77, 6.284, 22.932], [6.519, 3.695, 24.024], [1.287, 3.831, 20.616], [3.231, 0.802, 19.058], [7.931, 9.552, 16.918], [6.367, 2.844, 20.348], [3.018, 8.951, 24.028], [6.52, 5.171, 22.641], [1.269, 10.098, 24.45], [8.303, 5.254, 19.184], [4.767, 10.098, 24.451], [1.265, 7.656, 24.403], [8.27, 4.844, 24.457], [2.448, 2.866, 16.532], [3.007, 2.518, 20.327], [6.518, 8.95, 24.03], [9.334, 6.694, 15.963], [1.268, 6.286, 22.933], [6.519, -0.082, 22.636], [3.016, 7.696, 22.448], [9.912, 4.103, 18.777], [5.124, 9.82, 17.325], [2.29, 3.215, 18.524], [6.813, 4.08, 18.554], [1.245, 6.432, 20.801], [6.152, 3.829, 12.314], [2.929, 6.455, 16.379], [4.466, 0.116, 14.451], [10.006, 1.31, 18.874], [4.941, 0.023, 19.016], [7.3, 4.388, 15.805], [9.383, 1.907, 14.503], [8.161, 5.696, 14.795], [10.212, 6.336, 11.869], [8.376, 0.628, 15.402], [4.654, 6.745, 16.879], [1.788, 4.912, 16.839], [0.196, 9.365, 17.319], [2.16, 8.037, 16.155], [1.22, 0.139, 18.78], [8.206, 1.604, 17.019], [1.283, 9.884, 15.625], [4.859, 10.377, 10.377], [6.138, 8.153, 16.588], [6.878, 7.028, 15.084]]}, "run_times": ["melt and quench of 2 cells with the learned potential PET-MAD, 64 runs (168 atoms): 4,223 to 6,777 s each on 4 vCPUs (AMD EPYC).", "r²SCAN relaxation, 127 runs (168 atoms): 143 to 1,041 s each on 16 vCPUs (AMD EPYC, Intel Xeon).", "HSE06 single point, 4 runs (168 atoms): 606 to 761 s each on 16 vCPUs (AMD EPYC, Intel Xeon)."]}